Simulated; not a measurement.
{"formula": "La2O2Te", "space_group": "I4/mmm", "property": "dielectric response", "method": {"name": "r²SCAN perturbation theory, at 0 K", "program": "dft", "known_error": "In our tests against measurements, in r²SCAN, electronic permittivities of main-group and closed-shell compounds were typically 4% too high (65 crystals), and static ones from 20 to 40 were 16% off (20, mostly measured at room temperature)."}, "notes": ["The indices and the reflectance, at normal incidence, hold well below the gap and above the vibrations, and the polarisability is by Clausius and Mossotti's relation. A single permittivity is a mean over directions, and the single index and the reflectance follow from the mean electronic permittivity. The principal indices are listed lowest first, and the birefringence is their spread.", "Tensors have x along a and y in the plane of a and b, and a Born tensor is that of the atom at its site's listed position, with a row for each direction of the field.", "The listed frequencies are harmonic, at Γ and transverse, with each degenerate set given once. Stability away from Γ wasn't calculated.", "The values leave out spin–orbit coupling.", "The remaining notes are on the crystal's structure and ground state.", "The gap in r²SCAN is typically 20 to 30% too narrow, by our tests.", "With spin–orbit coupling a gap in r²SCAN is usually too narrow, so it needn't be nearer the real one than the gap without."], "caution": "Some of these results are doubtful; see the notes after them.", "values": {"static_permittivity": 21.5, "electronic_permittivity": 6.18, "ionic_permittivity": 15.3, "refractive_index": 2.49, "principal_refractive_indices": [2.359, 2.547, 2.547], "birefringence": 0.188, "reflectance_below_the_gap": 0.182, "electronic_polarisability_Å3_per_formula_unit": 17.0, "static_permittivity_tensor": [[24.0, 0, 0], [0, 24.0, 0], [0, 0, 16.4]], "electronic_permittivity_tensor": [[6.49, 0, 0], [0, 6.49, 0], [0, 0, 5.56]], "born_charges_e": [{"site": "La", "mean": 4.38, "tensor": [[4.51, 0, 0], [0, 4.51, 0], [0, 0, 4.1]]}, {"site": "O", "mean": -3.11, "tensor": [[-3.13, 0, 0], [0, -3.13, 0], [0, 0, -3.06]]}, {"site": "Te", "mean": -2.53, "tensor": [[-2.75, 0, 0], [0, -2.75, 0], [0, 0, -2.08]]}], "infrared_active_frequencies_cm-1": [72, 93, 293, 406], "permittivity_that_each_adds": [6.71, 2.46, 4.96, 1.15], "other_optical_frequencies_cm-1": [118, 196, 299, 416], "highest_polar_longitudinal_frequency_cm-1": 522}, "structure": {"cell": {"a": 4.131, "c": 13.159}, "sites": [["La", "4e", 0, 0, 0.3409], ["O", "4d", 0, 0.5, 0.25], ["Te", "2a", 0, 0, 0]], "relaxed_in": "r²SCAN", "starting_structure": "a measured one from the Crystallography Open Database"}, "ground_state": {"method": "r²SCAN", "program": "dft", "energy_above_hull_meV_per_atom": 0, "magnetic_order": "none"}, "notes_on_the_results": {"notes": ["The k-mesh may be coarse for the vibrations. It wasn't refined further, since a small error in their forces would change the static permittivity by under 4%.", "Of the 15.3 that the ions add to the mean permittivity, 6.71 comes from the vibration at 72 cm⁻¹ (kinetic energy 71% Te and 28% La), 4.96 from that at 293 cm⁻¹ (91% O) and 2.46 from that at 93 cm⁻¹ (69% Te and 30% La). The polar vibrations' mean frequency, weighted by what each adds and taken over inverse squares, is 97 cm⁻¹.", "The lowest optical vibration's kinetic energy is 71% Te and 28% La, and the highest one's 100% O.", "The structure's symmetry forbids piezoelectricity."]}, "run_times": {"this_property": ["r²SCAN DFPT Γ-point phonons, permittivity and Born charges with their ground state (5 atoms, 147 k-points, 147-point k-mesh for the density and further k-points of its own for the field's response): 46 s on 4 vCPUs (AMD EPYC)."]}}